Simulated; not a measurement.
{"formula": "La3AlVSe7", "space_group": "P6_3", "property": "electric field gradients and quadrupole couplings", "method": {"name": "r²SCAN+rVV10", "program": "dft", "known_error": "In our tests on 74 crystals, none a known magnet or with a U, 83 quadrupole couplings lay typically 10% from the measured ones, but small ones can be far off, and in four salts with nearly degenerate d orbitals Fe's Mössbauer splittings were mostly 1.6 to 3 times too large."}, "notes": ["The gradients are for atoms at rest. Vzz is the tensor's principal value of largest size. A coupling is the size of eQVzz/h, for the isotope's tabulated quadrupole moment Q (Stone, IAEA, INDC(NDS)-0833, 2021). A site's number counts its element's sites in the structure's order.", "The gradients are those of the magnetic state, whose order, uneven filling of the orbitals or slight distortion can give a site a gradient or an asymmetry that the structure's symmetry forbids. Where it makes a site's atoms differ, the largest is given. An NQR line leaves out the hyperfine field of that order, which would split it.", "The remaining notes are on the crystal's structure and ground state.", "Without a U, the gap in r²SCAN+rVV10 of a compound with moments on an open d shell can be several times too narrow.", "r²SCAN+rVV10 can choose the wrong magnetic order, or give one to a crystal that really has none."], "values": {"sites": {"La": {"Vzz_1e21_V_per_m2": -9.29, "asymmetry": 0.65, "isotope": "139La", "quadrupole_coupling_size_MHz": 46.3, "highest_NQR_line_MHz": 9.47}, "Al": {"Vzz_1e21_V_per_m2": 0.058, "asymmetry": 0.0, "Vzz_axis": "along c (towards a neighbouring Se)", "isotope": "27Al", "quadrupole_coupling_size_MHz": 0.206, "highest_NQR_line_MHz": 0.062}, "V": {"Vzz_1e21_V_per_m2": -0.39, "asymmetry": 0.0, "isotope": "51V", "quadrupole_coupling_size_MHz": 0.487, "highest_NQR_line_MHz": 0.104}, "Se1": {"Vzz_1e21_V_per_m2": 10.4, "asymmetry": 0.0}, "Se2": {"Vzz_1e21_V_per_m2": -5.85, "asymmetry": 0.39}, "Se3": {"Vzz_1e21_V_per_m2": 9.62, "asymmetry": 0.19}}}, "structure": {"cell": {"a": 10.468, "c": 6.445}, "sites": [["La", "6c", 0.1544, 0.3759, 0], ["Al", "2b", "1/3", "2/3", 0.4177], ["V", "2a", 0, 0, 0.315], ["Se", "2b", "1/3", "2/3", 0.7826], ["Se", "6c", 0.098, 0.2341, 0.5666], ["Se", "6c", 0.0915, 0.5684, 0.2777]], "relaxed_in": "r²SCAN+rVV10", "starting_structure": "a guess, made by putting other elements into another crystal's structure, and relaxing or resizing it with learned potentials"}, "ground_state": {"method": "r²SCAN+rVV10", "program": "dft", "energy_above_hull_meV_per_atom": 0, "magnetic_order": "antiferromagnetic"}, "notes_on_the_results": {"notes": ["By Löwdin's projections, Al's p orbital along the axis of Vzz holds 0.58 electrons, and the two across it 0.57 each on average. These counts move charge from anions to cations, so they compare only between sites with like neighbours, and to about 0.03 electron. In our tests an imbalance of under 0.2 electron followed the gradient poorly."]}, "run_times": {"this_property": ["r²SCAN+rVV10 single point with electric field gradients (24 atoms, 96 k-points, spin-polarised): 1.9 min on 16 vCPUs (AMD EPYC).", "r²SCAN+rVV10 single point (24 atoms, 96 k-points, spin-polarised): 2.3 min on 16 vCPUs (AMD EPYC).", "Together these used 68 vCPU-minutes."]}}